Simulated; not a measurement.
{"formula": "CsLiHgTe2", "space_group": "I-4m2", "property": "point defect", "of": {"defect": "Li vacancy"}, "method": {"name": "DD-RSH-CAM supercell at one k-point, with the atoms held where r²SCAN+rVV10 left them after a search in PBEsol, and corrected for its size", "program": "VASP 6.6.1, with our DFT code for the band gap and the permittivities, and pydefect 0.10.1 for the correction"}, "notes": ["Charges from +1 to −1 were calculated, in a supercell of 50 atoms whose images lie 10.7 Å apart. There, at one mean-value k-point, away from Γ, VASP relaxed five defect structures with PBEsol, and then, with r²SCAN+rVV10, the best at each charge that the defect held. A relaxation stops, often at its first step in the second functional, once it is predicted to gain under 4 meV more in the first or 8 meV in the second, and that gain is counted. One that runs out of steps may have up to 50 meV left. The size correction (after Kumagai and Oba) uses a static permittivity of 10.1 to 13.8 by axis.", "The remaining notes are on the crystal's structure and ground state.", "Without spin–orbit coupling, a narrow gap in r²SCAN+rVV10 of a compound of Sb, Te, Hg or Tl can be too wide as well as too narrow.", "With spin–orbit coupling a gap in r²SCAN+rVV10 is usually too narrow, so it needn't be nearer the real one than the gap without."], "caution": "The crystal's structure or ground state is in some doubt; see the notes after the results.", "values": {"host_band_gap_eV": 1.95, "stable_charges": [0, -1], "further_charges_may_be_stable": true, "transition_levels": [{"charges": "0/-1", "above_valence_band_eV": 0.16, "below_conduction_band_eV": 1.79}]}, "structure": {"cell": {"a": 4.621, "c": 15.528}, "sites": [["Cs", "2a", 0, 0, 0], ["Li", "2c", 0, 0.5, 0.25], ["Hg", "2d", 0, 0.5, 0.75], ["Te", "4e", 0, 0, 0.3593]], "relaxed_in": "r²SCAN+rVV10", "starting_structure": "a guess, made by putting other elements into another crystal's structure, and relaxing or resizing it with learned potentials"}, "ground_state": {"method": "r²SCAN+rVV10", "program": "our DFT code", "energy_above_hull_meV_per_atom": 0, "magnetic_order": "none"}, "notes_on_the_results": {"notes": ["VASP then ran DD-RSH-CAM on three of the defect's structures and on the perfect cell, with the atoms held. Those are the states that were stable in r²SCAN or might become so, and the hybrid hasn't tested any other charge. The valence-band top is the perfect cell's highest level, moved by r²SCAN's step from its k-point to the true top, and the gap of 2.0 eV is DD-RSH-CAM's by our DFT code. These values leave out spin–orbit coupling, which narrows the ground state's gap by 0.22 eV. DD-RSH-CAM's share of exact exchange falls from 100% at short range to 15% at long range, which is the inverse of the crystal's electronic permittivity, and is half way between at 0.4 Å.", "As the Fermi level rises through the gap, the defect's charge goes from 0 to −1. (0/−1) lies 0.16 eV above the valence-band top and 1.79 eV below the conduction-band bottom. No positive state was found to be stable in the gap (but no starting structure put a second hole into the first one's distortion).", "Counting from the valence-band top, the study from r²SCAN+rVV10's energies, in HSE06's gap of 1.5 eV, has (0/−1) at 0.20 eV. That puts (0/−1) 1.30 eV below HSE06's conduction-band bottom. That study's energy at a charge of 0 isn't plain r²SCAN's, whose self-interaction tends to spread a carrier. The trapped hole's energy is taken from its orbital, as calculated in the same structure without that carrier.", "At a charge of −1, its 4 nearest Te (at first 2.87 Å away) move about 0.1 Å outwards, and its 4 nearest Hg (at first 3.27 Å away) move about 0.15 Å inwards. At a charge of 0, with one unpaired electron and 51% of the atoms' spin on one Te, its 4 nearest Te (at first 2.87 Å away) move by up to 0.1 Å outwards and 0.1 Å inwards, and its 4 nearest Hg (at first 3.27 Å away) move about 0.1 Å inwards.", "These further numbers aren't settled. Another state at a charge of 0 isn't counted, since a carrier has a wide orbital, which in so small a cell gains too much by exchange with itself. If it is counted, then by DD-RSH-CAM's own states, at 0 and −1, (0/−1) lies 0.27 eV above the valence-band top. The energy of so spread a hole depends on the cell. At its one k-point, the perfect crystal's highest filled level lies 0.15 eV below the valence-band top, and the hole gains up to 0.23 eV by exchange with itself.", "The remaining notes are on the crystal's structure and ground state.", "Learned potentials relaxed some other structures of this formula and put them higher, and DFT didn't calculate them, so one may still be lower."], "on_the_method": {"known_error": "This sort of defect wasn't checked systematically, but donors' levels deeper than 0.1 eV were 0.4 eV from measured ones on average, and anion vacancies' 0.2 eV."}}, "run_times": {"this_property": ["Our DFT code, r²SCAN DFPT permittivity and Born charges with their ground state (5 atoms, 147 k-points, 588-point k-mesh for the density and further k-points of its own for the field's response): 2.2 min on 4 vCPUs (Intel Xeon).", "Our DFT code, RPA@r²SCAN dielectric matrix at one q-point with its ground state (5 atoms, 9 k-points, 692 empty bands, 150 eV screening cutoff): 25 s on 16 vCPUs (Intel Xeon).", "Our DFT code, DD-RSH-CAM single point (5 atoms, 147 k-points): 71 s on 16 vCPUs (Intel Xeon).", "Our DFT code, r²SCAN single point, 2 runs (5 atoms): 5 s (75 k-points) and 7 s (243 k-points) on 4 vCPUs (Intel Xeon).", "Our DFT code, r²SCAN single point with band energies, 3 runs (5 atoms): from 9 s (75 k-points, bands at 3 k-points) to 16 s (75 k-points, bands at 54 k-points) on 4 vCPUs (Intel Xeon), summing to 36 s.", "Our DFT code, HSE06 single point (5 atoms, 147 k-points): 51 s on 16 vCPUs (Intel Xeon).", "Our DFT code, r²SCAN DFPT Γ-point phonons, permittivity and Born charges with their ground state (5 atoms, 147 k-points, 588-point k-mesh for the density and further k-points of its own for the field's response): 61 s on 16 vCPUs (Intel Xeon).", "pydefect, finite-size charge corrections, 10 runs: 2 to 3 s each on 4 vCPUs (AMD EPYC), summing to 28 s.", "Its runs, timed or not, include those on the perfect crystal, and the semilocal search for the defect's structures."]}}